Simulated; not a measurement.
{"formula": "CaGaAl", "space_group": "P4/nmm", "property": "orbital make-up of the electronic states", "method": {"name": "r²SCAN, with Löwdin's projections of the states", "program": "our DFT code", "known_error": "In our tests on 61 crystals, our DFT code and VASP agreed within 0.05 eV on a centre and 1 point on a share nine times in ten, but another choice of orbitals often changes a share by 10 to 60% of itself, and typically moves a centre by 0.1 eV, or by 0.3 for an early metal's d and 0.7 for a metal's p."}, "notes": ["Our DFT code projects the states on free atoms' orbitals, made orthogonal by Löwdin's method, and our own script averages over energy, so counts and shares are approximate.", "A shell's centre is the mean energy of the middle 80% of its filled states, over all its element's atoms, and its marks are the means around their 10% and 90% points. Its count includes its share of the bonds, so a formally empty shell has one too.", "Energies are from the Fermi level, and states are counted down to −17 eV. A shell may have gaps between its marks, so its centre is a mean and needn't be a level. Weight in a distant band can pull a mark far out, and the centre too.", "Densities of states are of both spins, and are converged to about 5%, except beside narrow peaks and in dips. Those at the Fermi level are averaged over about 0.1 eV, so beside a steep edge they take in its tail.", "The rest of the states lies in shells that aren't named, such as most elements' outer s, or in no orbital, as between the atoms. Most metals' empty p shells aren't projected on, so their neighbours' counts and shares take in part of that weight.", "The empty d shell of Ca is projected on for the shares, and not for the counts.", "The d shell of Ca is wide enough to take in part of the neighbours' states, so its weight at the Fermi level can be too high."], "structure": {"origin_choice": 2, "cell": {"a": 4.24, "c": 7.369}, "sites": [["Ca", "2c", 0.25, 0.25, 0.3323], ["Ga", "2c", 0.25, 0.25, 0.7759], ["Al", "2a", 0.75, 0.25, 0]], "relaxed_in": "r²SCAN", "starting_structure": "a calculated one from the Alexandria database"}, "values": {"filled_shells": {"Ga 4s": {"electrons_per_atom": 1.3, "centre_eV": -6.26, "lower_mark_eV": -9.1, "upper_mark_eV": -2.6}, "Ga 4p": {"electrons_per_atom": 2.9, "centre_eV": -2.58, "lower_mark_eV": -5.7, "upper_mark_eV": -0.8}, "Al 3p": {"electrons_per_atom": 2.2, "centre_eV": -4.05, "lower_mark_eV": -8.3, "upper_mark_eV": -1.2}}, "states_at_the_fermi_level_per_eV_per_atom": 0.26, "mean_states_per_eV_per_atom_in_ranges_from_the_fermi_level": {"−1.5 to 0 eV": 0.32, "−0.3 to 0 eV": 0.26, "0 to 0.3 eV": 0.28, "0 to 1.5 eV": 0.47}, "shares_at_the_fermi_level_percent": {"Ca 3d": 33, "Ga 4p": 26, "Al 3p": 18, "Ga 4s": 3, "the rest": 19}, "states_at_the_fermi_level_per_eV_per_atom_of_its_element": {"Ca 3d": 0.26, "Ga 4s": 0.026, "Ga 4p": 0.21, "Al 3p": 0.14}}, "ground_state": {"method": "r²SCAN", "program": "our DFT code", "energy_above_hull_meV_per_atom": 7, "magnetic_order": "none"}, "notes_on_the_results": {"notes": ["Within 1.5 eV of the Fermi level the density of states, per eV and atom and averaged over about 0.1 eV, is highest (0.82) at +0.45 eV. It stays above half of that from +0.23 to +0.97 eV. Within 1.5 eV of the Fermi level it is lowest (0.16) at −0.35 eV.", "The remaining notes are on the crystal's structure and ground state.", "Another structure of this formula, one from Alexandria in space group Pnma, lies 6 meV per atom below the crystal."]}, "run_times": {"this_property": ["Our DFT code, r²SCAN single point with density of states, 2 runs (6 atoms, 405 k-points, 2,304-point k-mesh for the density of states): 33 to 34 s each on 4 vCPUs (Intel Xeon).", "Of these, the runs added for the analysis of the shells (methods run: r²SCAN) used 2.2 vCPU-minutes.", "Of these, the runs added for the analysis of the Fermi level (methods run: r²SCAN) used 2.3 vCPU-minutes.", "A calculation may also rest on runs that weren't added for it."]}}